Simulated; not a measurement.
{"step": "H2* → 2 H*", "covered_by": "(EtCp)*, 4 in the cell, or 2.5 a nm²", "abbreviations": {"EtCp": "ethylcyclopentadienyl, C7H9"}, "face": "Ir(111)", "about": "Part of a network of reactions for the thermal atomic layer deposition of Ir on itself. The slab was cut from the crystal at rev-vdW-DF2's lattice (a = 3.859 Å), and is 11.1 Å thick, with its lowest 67% of atoms held. In rev-vdW-DF2's tests of this slab with Cl, CO and an adatom, a finer k-mesh than the energies' moved an energy of adsorption by up to 0.02 eV (1.0%), a wider cell (where the site was the same) by 0.05 eV (2.3%), and more held layers by 0.06 eV (2.9%), where the percentages are of those energies' mean size.", "method": "Plane-wave PAW DFT in our DFT code. rev-vdW-DF2 made the structures and vibrations, from starts that learned potentials proposed, and r²SCAN+rVV10, optB88-vdW and RPBE are single points on those structures. optB88-vdW is close kin to rev-vdW-DF2, so their agreement shows little. RPBE has no dispersion, so it binds large fragments too weakly, to the slab and to each other. A star marks what is adsorbed. Energies are electronic, with no zero-point energy unless they say so. PET-MAD ran with D3 dispersion. The slab is Ir150, with its lowest 100 atoms held, in a cell of 1.61 nm² by 30 Å, with a dipole correction. Its k-mesh is 2×2 shifted for structures and 3×3 shifted for energies, which are extrapolated from a Gaussian smearing of 0.2 eV. Each energy had a search for lower electronic states. rev-vdW-DF2's also tested for a magnet, and the other methods have spin only where it found one. In a bond or a structure the slab's atoms are marked (s) and the layer's (l), and z is from the slab's highest atom under the layer alone. Atoms count as bonded within 1.22 times the sum of their covalent radii plus 0.1 Å, and hollows of different stacking aren't told apart. Wavenumbers are with the slab held still, so by the reduced mass the stretch of a bond to one of its atoms is too low, by up to about half where that atom is much the lighter. The layer is held still too, so the stretch of a heavy atom's bond to one of its light atoms can be several times too low. The layer's copies are spectators, and whatever the equation names is added to them. Every structure has that same count, which stay whole on the slab but are arranged anew, and its energy is taken against the layer alone, as its own search arranged it, which needn't be the lowest way. What is added can squeeze the spectators into the rest of a small cell, which can cost more than on a wide face at this coverage. Only a metal atom that is added, bare or in a complex, may bond to spectators, and not if one of its ligands is their like. Any other bond to one counts as another species, and so as another step. Whether such a layer would form, or last at a process's temperature, isn't tested here. Each reactant and product is at its lowest found, in a cell of its own with the whole layer. But H2* was sought by landing the free molecule, so a lower form may lie behind a barrier. A path may pass through such a form, and the values still count from the given one.", "the_layer_alone_in_rev-vdW-DF2": {"copies_by_their_bonds": {"C to 1 Ir (×5)": 4}}, "search": "The learned potential PET-MAD began 18 scans and 40 guesses with the bonds half made, tried tops in 64 further arrangements of the spectators, and refined the lowest. DFT tried 3 of its lowest paths, and a lower one may exist. Moves between sites, of the spectators too, are taken to be faster than the step.", "known_errors": ["Against 15 barriers of small molecules on Ru, Rh, Ir and NiAl, derived from measurements (three are those of functionals that match molecular beams, one of them RPBE), the mean absolute error was 0.41 eV (46% of the mean size) in rev-vdW-DF2, 0.50 (55%) in r²SCAN+rVV10, 0.35 (39%) in optB88-vdW and 0.16 (18%) in RPBE. On average rev-vdW-DF2 put the 7 from the gas 0.56 eV (77%) too low, the 5 splittings on the surface 0.29 eV (31%) too low and the 3 recombinations 0.28 eV (22%) too high. In rev-vdW-DF2, 29 differences between them of over 0.2 eV (0.87 on average) were 58% off, and 86% had the right sign. So rev-vdW-DF2 missed our pass mark (0.2 eV and 25%, with differences under 50% off and 85% right in sign). RPBE met it. Trends between faces are barely tested. No measured case had a halogen, a precursor or a large ligand, or was on Mo or a silicide.", "That check is of clean faces. Among spectators only two values were checked, water's binding among O on Ru and CO's barrier to burning among O on Rh (with 0.44 of a layer, against the measured 0.5), and the mean absolute error was 0.18 eV (20% of the mean size) in rev-vdW-DF2, 0.33 (37%) in r²SCAN+rVV10, 0.18 (21%) in optB88-vdW and 0.27 (30%) in RPBE. These are too few for a pass.", "A lower arrangement may exist. A fragment that is no step's reactant has seldom had such a start.", "Of 161 random states and tops on covered faces, a search twice as long from another seed found one lower by over 0.1 eV for 29 (18%), by 1.12 eV at most, and only a higher one for 25. It found one for 1 of the 2 that had none.", "In 14 random cases with no spin in the narrower cells, VASP's r²SCAN+rVV10 gave the saddles' heights over their two ends within 0.008 eV of this program's on average (1.0% of their mean size), and 0.04 eV at worst."], "outcome": "The top is a saddle that was converged on DFT's forces, with a negative curvature along its mode. DFT relaxations from its two sides gave the structures before and after it. Those could stop at 0.05 eV/Å, so either may be a shelf and no true minimum. The saddle's mode hardly changes the reacting H–H distance, so it's mainly another motion, such as a turn, a slide or an approach to the slab.", "top_above_the_reactants_eV": {"covered": {"rev-vdW-DF2": 0.41, "r²SCAN+rVV10": 0.33, "optB88-vdW": 0.46, "RPBE": 0.71, "range": "0.38 eV, 80% of their mean size (0.13 eV without RPBE)"}, "clean": {"rev-vdW-DF2": 0.06, "r²SCAN+rVV10": 0.0, "optB88-vdW": 0.07, "RPBE": 0.16}}, "top_above_the_free_molecule_eV": {"covered": {"rev-vdW-DF2": 0.34, "r²SCAN+rVV10": 0.23, "optB88-vdW": 0.36, "RPBE": 0.8, "range": "0.57 eV, 132% of their mean size (0.13 eV without RPBE)", "signs": "agree"}, "clean": {"rev-vdW-DF2": 0.01, "r²SCAN+rVV10": -0.06, "optB88-vdW": 0.01, "RPBE": 0.18}}, "top_above_the_products_eV": {"covered": {"rev-vdW-DF2": 1.19, "r²SCAN+rVV10": 1.36, "optB88-vdW": 1.13, "RPBE": 1.27, "range": "0.23 eV, 19% of their mean size (0.23 eV without RPBE)"}, "clean": {"rev-vdW-DF2": 1.01, "r²SCAN+rVV10": 1.19, "optB88-vdW": 0.95, "RPBE": 0.93}}, "reaction_energy_eV": {"covered": {"rev-vdW-DF2": -0.78, "r²SCAN+rVV10": -1.03, "optB88-vdW": -0.67, "RPBE": -0.55, "range": "0.48 eV, 63% of their mean size (0.36 eV without RPBE)", "signs": "agree"}, "clean": {"rev-vdW-DF2": -0.96, "r²SCAN+rVV10": -1.18, "optB88-vdW": -0.88, "RPBE": -0.77}}, "rise_of_the_top_from_the_clean_face_eV": {"rev-vdW-DF2": 0.33, "r²SCAN+rVV10": 0.29, "optB88-vdW": 0.35, "RPBE": 0.62, "range": "0.33 eV, 83% of their mean size (0.06 eV without RPBE)", "signs": "agree"}, "rates": {"about": "By transition-state theory, at kT/h over the highest in free energy of the top and the two sides, with no tunnelling, diffusion or count of equivalent paths. Where two fragments meet, a constant is per site, and is to be multiplied by both coverages. The adsorbate's atoms vibrate harmonically on a rigid slab, with imaginary modes and those under 50 cm⁻¹ raised to that, which understates the entropy of what is loosely bound. They leave out the layer's own vibrations and the entropy of its arrangements.", "°C": [200, 300, 400], "forward": {"rev-vdW-DF2_zero_point_change_to_the_top_eV": 0.0, "rev-vdW-DF2_prefactor_over_the_top_at_300_°C_per_s": "8.2e+11", "log10_rate_constant_per_s": {"rev-vdW-DF2": [7.5, 8.3, 8.8], "r²SCAN+rVV10": [8.4, 9.0, 9.4], "optB88-vdW": [7.0, 7.9, 8.4], "RPBE": [4.3, 5.6, 6.5], "range": [4.1, 3.4, 2.9], "range_without_RPBE": [1.4, 1.1, 1.0]}}, "backward": {"rev-vdW-DF2_zero_point_change_to_the_top_eV": -0.07, "rev-vdW-DF2_prefactor_over_the_top_at_300_°C_per_s": "3.6e+13", "log10_rate_constant_per_s": {"rev-vdW-DF2": [1.4, 3.7, 5.2], "r²SCAN+rVV10": [-0.3, 2.2, 4.0], "optB88-vdW": [2.1, 4.2, 5.7], "RPBE": [0.6, 3.0, 4.7], "range": [2.4, 2.0, 1.7], "range_without_RPBE": [2.4, 2.0, 1.7]}}, "from_the_gas": {"about": "Of an ideal gas that is trapped at every collision, and then either leaves or takes this step, on 15 sites a nm². It assumes a free way to where the path begins, which may be a ready hole in the layer, so the real chance may be orders of magnitude lower.", "collisions_per_site_and_s_at_10_Pa": [57000.0, 52000.0, 48000.0], "log10_chance_per_collision_if_the_way_in_is_free": {"rev-vdW-DF2": [-5.2, -4.4, -3.9], "r²SCAN+rVV10": [-4.1, -3.5, -3.1], "optB88-vdW": [-5.5, -4.7, -4.1], "RPBE": [-10.2, -8.5, -7.4], "range": [6.1, 5.0, 4.3], "range_without_RPBE": [1.4, 1.2, 1.0]}}}, "in_rev-vdW-DF2": {"apart": {"H2*": "it lies clear of the slab", "H*": "H to 1 Ir"}, "along_the_path": {"before": {"eV_against_the_top_on_the_structures_mesh": -0.27, "parting_H1–H2_Å": 0.75, "bonded": "it lies clear of the slab"}, "top": {"eV_against_the_top_on_the_structures_mesh": 0.0, "parting_H1–H2_Å": 0.78, "bonded": "no bond to the slab"}, "after": {"eV_against_the_top_on_the_structures_mesh": -0.83, "parting_H1–H2_Å": 2.1, "bonded": "H to 3 Ir; H to 1 Ir"}}, "at_the_top": {"bonds_to_the_slab_Å": "none, and the nearest contact is 2.17 Å", "own_bonds_Å": {"H1–H2": 0.78}, "bader_charge_e": -0.01, "bader_charges_e": {"H1": -0.01, "H2": 0.0}, "work_function_eV": {"the_layer_alone": 3.64, "with_it": 3.64}, "wavenumbers_cm-1": "445i 199 317 406 524 3861", "to_the_nearest_spectators_Å": ["H1–H(l) 2.02", "H1–H(l) 2.08", "H2–H(l) 2.64"], "structure_Å": "H1 0.00 0.00 1.94; H2 -0.54 0.50 2.18; H(l) 1.41 1.33 2.52; H(l) -0.16 -2.02 2.42; H(l) -2.53 2.18 2.67"}}, "notes": ["Some of the clean face's values are from a cell of another width.", "On the clean face, the saddle's mode hardly changes the reacting H–H distance, so it's mainly another motion, such as a turn, a slide or an approach to the slab."], "doubts": ["Some of these results are doubtful; see the notes after them."], "notes_on_the_results": {"doubts": ["On PET-MAD 6 of 56 starts of H2* broke up, so it may split where it reaches the slab, as most of those starts put it in a ready hole in the layer. Its state is only the lowest that stayed whole.", "The clean face's top has a second imaginary mode, of 129i cm⁻¹, so a lower structure may lie near."]}, "run_times": ["a search for a fragment's layers with the learned potential PET-MAD (262 atoms): 4,219 s on 16 vCPUs (AMD EPYC).", "anneals by molecular dynamics, and relaxations with a learned potential, and not DFT (214 atoms): 153 s on one shared H100.", "relaxations with a learned potential, and not DFT (214 atoms): 2 s on one shared H100.", "rev-vdW-DF2 relaxation of a slab in our DFT code, 5 runs (214 atoms): 305 to 604 s each on 16 vCPUs (AMD EPYC).", "rev-vdW-DF2 single point on a slab in our DFT code, with a search for lower electronic states, 3 runs (214 to 216 atoms): 848 to 2,264 s each on 32 vCPUs (AMD EPYC, Intel Xeon).", "a search for a fragment's poses with the learned potential PET-MAD (152 atoms): 260 s on 16 vCPUs (AMD EPYC).", "a search for a step's saddles with the learned potential PET-MAD, 2 runs (152 to 216 atoms): 2,385 to 3,445 s each on 16 vCPUs (AMD EPYC).", "a search for a fragment's poses among spectators with the learned potential PET-MAD (216 atoms): 485 s on 16 vCPUs (AMD EPYC).", "rev-vdW-DF2 search for a saddle and its ends in our DFT code, with the learned potential PET-MAD choosing the steps (216 atoms): 5,974 s on 16 vCPUs (Intel Xeon).", "r²SCAN+rVV10 single point on a slab in our DFT code, with a search for lower electronic states, 2 runs (214 to 216 atoms): 782 to 1,256 s each on 32 vCPUs (Intel Xeon).", "optB88-vdW single point on a slab in our DFT code, with a search for lower electronic states, 2 runs (214 to 216 atoms): 267 to 365 s each on 32 vCPUs (Intel Xeon).", "RPBE single point on a slab in our DFT code, with a search for lower electronic states, 2 runs (214 to 216 atoms): 224 to 519 s each on 32 vCPUs (Intel Xeon).", "rev-vdW-DF2 single point on a slab in our DFT code, with a search for lower electronic states (214 atoms): 188 s on 16 vCPUs (Intel Xeon).", "rev-vdW-DF2 force constants of an adsorbate by finite differences in our DFT code (216 atoms): 1,245 s on 16 vCPUs (Intel Xeon)."]}